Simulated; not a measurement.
{"formula": "Li4P2O8·4H2O", "space_group": "P2_1/c", "property": "electronic permittivity and Born charges", "method": {"name": "HSE06 perturbation theory, with the ions held, on the structure from r²SCAN", "program": "dft", "known_error": "In our tests of HSE06 on 19 crystals without moments, the electronic permittivity was typically 2% from the measured one, and at worst 35% too low, but no tested crystal was molecular or hydrogen-bonded."}, "notes": ["The indices and the reflectance, at normal incidence, hold well below the gap and above the vibrations, and the polarisability is by Clausius and Mossotti's relation. A single permittivity is a mean over directions, and the single index and the reflectance follow from the mean electronic permittivity. The principal indices are listed lowest first, and the birefringence is their spread.", "Tensors have x along a and y in the plane of a and b, and a Born tensor is that of the atom at its site's listed position, with a row for each direction of the field. An element's sites are numbered in the structure's order.", "The structure's stability wasn't tested in HSE06.", "The remaining notes are on the crystal's structure and ground state.", "The gap in r²SCAN is typically 20 to 30% too narrow, by our tests."], "values": {"electronic_permittivity": 2.23, "refractive_index": 1.49, "principal_refractive_indices": [1.477, 1.48, 1.519], "birefringence": 0.041, "reflectance_below_the_gap": 0.039, "electronic_polarisability_Å3_per_formula_unit": 16.8, "electronic_permittivity_tensor": [[2.25, 0, 0.06], [0, 2.18, 0], [0.06, 0, 2.25]], "born_charges_e": [{"site": "Li1", "mean": 1.03, "tensor": [[0.99, -0.07, -0.08], [0.07, 1.08, -0.04], [-0.13, 0.07, 1.02]]}, {"site": "Li2", "mean": 1.07, "tensor": [[1.08, -0.1, 0.17], [0.06, 1.06, 0], [0.18, -0.12, 1.07]]}, {"site": "H1", "mean": 0.52, "tensor": [[0.47, -0.05, -0.22], [-0.08, 0.41, 0.21], [-0.2, 0.14, 0.66]]}, {"site": "H2", "mean": 0.55, "tensor": [[0.56, 0.22, -0.06], [0.22, 0.68, -0.09], [-0.06, -0.06, 0.42]]}, {"site": "H3", "mean": 0.54, "tensor": [[0.5, 0.22, -0.07], [0.23, 0.75, -0.15], [-0.05, -0.15, 0.37]]}, {"site": "H4", "mean": 0.47, "tensor": [[0.68, -0.01, -0.11], [0, 0.24, 0.01], [-0.05, 0.03, 0.49]]}, {"site": "P", "mean": 3.16, "tensor": [[3.05, 0.18, 0.4], [0.03, 3.2, -0.06], [-0.16, 0.1, 3.24]]}, {"site": "O1", "mean": -1.46, "tensor": [[-1.61, 0.3, 0.31], [0.29, -1.38, -0.13], [0.56, -0.18, -1.4]]}, {"site": "O2", "mean": -0.81, "tensor": [[-0.48, 0.09, -0.21], [0.03, -0.6, 0.18], [0.03, 0.28, -1.36]]}, {"site": "O3", "mean": -1.51, "tensor": [[-1.15, 0.13, 0.01], [0.05, -2.12, 0.03], [0.09, 0.11, -1.26]]}, {"site": "O4", "mean": -1.0, "tensor": [[-0.95, 0.02, 0.11], [0.08, -1.09, -0.13], [0.09, -0.12, -0.95]]}, {"site": "O5", "mean": -1.0, "tensor": [[-1.08, 0, 0.12], [-0.05, -0.92, -0.05], [0.11, -0.06, -0.99]]}, {"site": "O6", "mean": -1.57, "tensor": [[-2.06, -0.26, -0.36], [-0.26, -1.32, -0.15], [-0.4, -0.17, -1.32]]}]}, "structure": {"cell": {"a": 7.896, "b": 4.956, "c": 13.375, "beta": 112}, "sites": [["Li", "4e", 0.0069, 0.0561, 0.3222], ["Li", "4e", 0.3821, 0.5722, 0.2481], ["H", "4e", 0.2189, 0.0452, 0.5167], ["H", "4e", 0.2902, 0.4026, 0.4081], ["H", "4e", 0.2928, 0.6211, 0.9419], ["H", "4e", 0.483, 0.4889, 0.4187], ["P", "4e", 0.1831, 0.0499, 0.1503], ["O", "4e", 0.0664, 0.5719, 0.7056], ["O", "4e", 0.0958, 0.5482, 0.523], ["O", "4e", 0.1871, 0.1434, 0.6514], ["O", "4e", 0.2388, 0.0514, 0.4491], ["O", "4e", 0.3581, 0.5535, 0.3944], ["O", "4e", 0.3718, 0.5767, 0.6831]], "relaxed_in": "r²SCAN", "starting_structure": "a calculated one from the Materials Project"}, "ground_state": {"method": "r²SCAN", "program": "dft", "energy_above_hull_meV_per_atom": 62, "magnetic_order": "none"}, "run_times": {"this_property": ["HSE06 single point (52 atoms, 9 k-points): 12 s on 16 vCPUs (Intel Xeon).", "HSE06 DFPT permittivity and Born charges with their ground state (52 atoms, 9 k-points, further k-points of its own for the field's response): 99 s on 32 vCPUs (Intel Xeon).", "Together these used 56 vCPU-minutes."]}}